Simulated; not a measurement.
{"formula": "CrPt8Cu2", "space_group": "C2/m", "property": "magnetic ground state among collinear orders", "method": {"name": "r²SCAN", "program": "dft", "known_error": "On metals of V to Ni other than oxides and halides in our tests, it told rightly whether a magnet has a net moment or is an antiferromagnet in 82 of 96, made strong magnets' net moments 14% too large on average, and gave moments to 13 of 22 that have no magnetic order. Its competing phases and elements may have used any of our builds. Put on one zero, their energies agreed within 0.13 meV per atom in nine of ten, but about one magnetic run in fifty ended in another state."}, "notes": ["The moments are spins alone, and a site's is that within a sphere whose radius is about 0.4 of its atom's shortest bond.", "A label such as Pt2 counts that element's sites, in the structure's order.", "The values with spin–orbit coupling rest on a further run, with no atom moved and the spins started along c. All the others leave it out.", "r²SCAN puts the magnetic metals Cr, Fe and Co too low in energy beside many of their compounds, so one that has been made can seem unstable, most of all where that element is among its competing phases.", "Plain r²SCAN's moments in the antiferromagnetic metals that we tested were about right where the measured ones are large, but 1 to 2 μB too high where those are about 2 μB or less. Plain r²SCAN also gives moments, small or large, to many metals that have no magnetic order."], "caution": "Some of these results are doubtful; see the notes after them.", "structure": {"cell": {"a": 13.92, "b": 3.88, "c": 6.159, "beta": 106.06}, "sites": [["Cr", "2a", 0, 0, 0], ["Pt", "4i", 0.0949, 0, 0.4467], ["Pt", "4i", 0.1818, 0, 0.9158], ["Pt", "4i", 0.3631, 0, 0.8148], ["Pt", "4i", 0.4515, 0, 0.275], ["Cu", "4i", 0.2732, 0, 0.3674]], "relaxed_in": "r²SCAN", "starting_structure": "a calculated one from the Alexandria database"}, "values": {"magnetic_order": "antiferromagnetic", "kind_of_order_is_decided_in_this_method": true, "net_moment_μB_per_formula_unit": 0.0, "site_moments_μB": {"Cr": [3.03, -3.03], "Pt2": [0.04, -0.04], "Pt3": [0.04, -0.04]}, "with_spin_orbit": {"sizes_of_spin_moments_μB": {"Cr": 3.02}}, "without_it_on_the_same_k_points": {"sizes_of_spin_moments_μB": {"Cr": 3.02}}, "list_of_orders": [{"order": "the ground state's order (spins opposed in all of the Cr–Cr pairs at 3.89 Å, none at 6.14 Å, half at 7.22 Å and all at 7.27 Å)", "energy_meV_per_magnetic_atom": -10.8}, {"order": "spins opposed in none of the Cr–Cr pairs at 3.89 Å, all at 6.14 Å, all at 7.22 Å and all at 7.27 Å", "energy_meV_per_magnetic_atom": -7.4}, {"order": "spins opposed in none of the Cr–Cr pairs at 3.89 Å, none at 6.14 Å, all at 7.22 Å and none at 7.27 Å", "energy_meV_per_magnetic_atom": -6.1}, {"order": "spins opposed in all of the Cr–Cr pairs at 3.89 Å, all at 6.14 Å, half at 7.22 Å and none at 7.27 Å", "energy_meV_per_magnetic_atom": -4.7}, {"order": "parallel spins", "energy_meV_per_magnetic_atom": 0}]}, "ground_state": {"method": "r²SCAN", "program": "dft", "energy_above_hull_meV_per_atom": 35}, "notes_on_the_results": {"notes": ["By their coarse meshes of k-points, the list's energies can be several meV off.", "Spins are opposed in all of the Cr–Cr pairs at 3.88 Å. The spins form alternating (110) layers, 3.7 Å apart.", "This is the lowest state found from seven collinear starts. The list's distances and energies, per Cr, are from rougher runs with fewer k-points, on the structure relaxed from parallel spins. With the two compared states relaxed and with the full k-points, this state lies 12.8 meV per Cr below parallel spins. The list leaves out further states, from +6.4 up."]}}